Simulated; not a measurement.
{"formula": "LaTaO4", "space_group": "P2_1/c", "property": "point defect", "of": {"defect": "interstitial Ta"}, "method": {"name": "r²SCAN supercell at one k-point, searched from several starting structures in PBEsol, relaxed in VASP, given its energies by single points in our DFT code, corrected for its size, and set against HSE06's band edges", "program": "VASP 6.6.1 for the supercells' structures, with our DFT code for their energies, our DFT code for the band edges and the permittivity, and pydefect 0.10.1 for the correction", "known_error": "This sort of defect wasn't checked systematically, but donors' levels deeper than 0.1 eV were 0.4 eV from measured ones on average, and anion vacancies' 0.6 eV; formation energies were 0.5 eV off for Schottky and Frenkel pairs, nearly all in halides, and a like calculation of neutral oxygen vacancies was 0.8 eV off. All those tests but the oxygen vacancies' had VASP's energies for the supercells, and not our DFT code's. The cells weren't relaxed again in our DFT code, which would usually change the energies only slightly. A capture's relaxation and emission peak are more sensitive to that."}, "notes": ["Charges from +5 to +1 were calculated, in a supercell of 48 atoms whose images lie 9.5 Å apart. There, at one mean-value k-point, away from Γ, VASP relaxed 13 defect structures with PBEsol, and then, with r²SCAN, the best at each charge that the defect held. A relaxation stops, often at its first step in the second functional, once it is predicted to gain under 4 meV more in the first or 8 meV in the second, and that gain is counted. One that runs out of steps may have up to 50 meV left. The size correction (after Kumagai and Oba) uses a static permittivity of 28 to 120 by axis.", "The remaining notes are on the crystal's structure and ground state.", "In a wide-gap oxide of Ti, V, Nb, Ta, Mo or W, the gap in r²SCAN is typically 0 to 15% below the measured edge of absorption, by our tests."], "caution": "Some of these results are doubtful; see the notes after them.", "values": {"host_band_gap_eV": 5.03, "stable_charges": [5, 3, 2, 1, 0], "further_charges_may_be_stable": true, "transition_levels": [{"charges": "+5/+3", "above_valence_band_eV": 3.95, "below_conduction_band_eV": 1.08}, {"charges": "+3/+2", "above_valence_band_eV": 4.22, "below_conduction_band_eV": 0.81}, {"charges": "+2/+1", "above_valence_band_eV": 4.24, "below_conduction_band_eV": 0.78}, {"charges": "+1/0", "above_valence_band_eV": null, "below_conduction_band_eV": null}], "formation_energy_with_fermi_level_at_valence_band_top_eV": {"+5": -16.23, "+4": -12.21, "+3": -8.33, "+2": -4.11, "+1": 0.13, "0": null}, "formation_energy_with_fermi_level_in_mid_gap_eV": -3.66, "growth_for_these_energies": {"favours_the_defect": "most", "chemical_potentials_from_elements_at_0_K_eV": {"Ta": 0.0}, "in_equilibrium_with": ["elemental Ta"]}, "opposite_growth": {"chemical_potentials_from_elements_at_0_K_eV": {"Ta": -8.89}, "in_equilibrium_with": ["O₂ gas at 1000 K and 1 bar", "solid La₃TaO₇ from the Materials Project"], "adds_to_formation_energy_eV": 8.89}, "unpaired_electrons": {"+5": 0, "+3": 0, "+2": 1, "+1": 0}, "capture_of_a_carrier": {"charge_before": 3, "captures": "hole", "zero_phonon_line_eV": 3.88, "relaxation_energy_eV": 1.29, "mean_phonon_energy_meV": null, "huang_rhys_factor": null, "classical_barrier_to_nonradiative_capture_eV": null, "emission_peak_if_radiative_eV": 2.59, "emission_width_at_300_K_eV": 0.69}}, "structure": {"cell": {"a": 7.67, "b": 5.576, "c": 7.822, "beta": 101.4}, "sites": [["La", "4e", 0.1552, 0.2275, 0.4027], ["Ta", "4e", 0.3329, 0.7344, 0.197], ["O", "4e", 0.1183, 0.5171, 0.1686], ["O", "4e", 0.1649, -0.01, 0.1368], ["O", "4e", 0.332, 0.6662, 0.9479], ["O", "4e", 0.4474, 0.083, 0.7894]], "relaxed_in": "r²SCAN", "starting_structure": "a measured one from the Crystallography Open Database"}, "ground_state": {"method": "r²SCAN", "program": "our DFT code", "energy_above_hull_meV_per_atom": 0, "magnetic_order": "none"}, "notes_on_the_results": {"notes": ["Aligned by the mean electrostatic potential, HSE06's valence-band top lies 0.71 eV below r²SCAN's, and its conduction-band bottom 0.35 eV above r²SCAN's, whose gap is 3.97 eV with the supercell's settings. These values leave out spin–orbit coupling, which narrows the ground state's gap by 0.05 eV. Unless it is said below, a deep level stays put while those edges move, so its depth changes by that edge's shift.", "The formation energies and levels are from single points in our DFT code with r²SCAN, at the same k-point, on the structures that VASP relaxed: the perfect cell's and the defect's at charges of +5, +4, +3, +2 and +1. The elements' energies are our DFT code's too, as the chemical potentials are. The structures, the spins, the orbitals that decide which states count, the band masses and the relaxation that follows a capture are VASP's. So are r²SCAN's own gap and band edges above, and the energy by which the perfect crystal traps a carrier, which therefore compares only roughly with the energies here.", "The level (+5/+3) takes more than one electron at once, but there the charge +4 lies 0.07 eV higher, so near that a negative U isn't shown. The level (+1/0) isn't settled: at a charge of 0, its electron might trap itself in so polar a crystal, and no distortion that would trap it was calculated. It isn't known whether the defect can turn negative.", "At a charge of +3, it has 6 O at 2.01 to 2.20 Å. At a charge of +2, with one unpaired electron and 62% of the atoms' spin on one Ta, it has 7 O at 2.09 to 2.34 Å. At a charge of +1, it has 7 O at 2.12 to 2.36 Å. At a charge of +5, it has 6 O at 1.93 to 2.11 Å, and one La atom has moved 1.3 Å away from it.", "At a charge of +3 the defect can capture a hole from the valence-band top, which frees 3.88 eV. The atoms then rearrange, by 55.2 amu^½ Å in mass-weighted distance, and give 1.29 eV to phonons, so the emission peaks at 2.59 eV. Of that relaxation, 0.36 eV is the correction for the cell's size, mostly for the ions' polarisation beyond it. The motion and its forces are only those within the cell. An atom moves by 1.5 Å or more, so that distance is too long if a like site lies nearer. By the forces that set off that motion, the phonons' mean energy is 50 meV, and so the Huang–Rhys factor is 26. That makes the band 0.60 eV wide at half its height in the cold, and 0.69 eV at 300 K. The two states' parabolas cross 1.3 eV up, which is the classical barrier to capture without light. Any error in HSE06's gap passes into these energies. This capture is at the level (+4/+3), 3.88 eV above the valence-band top and 1.15 eV below the conduction-band bottom. That isn't among the levels above, since the state at a charge of +4 misses being stable by 0.07 eV where it comes nearest. In that state, with one unpaired electron and 55% of the atoms' spin on one Ta, it has 6 O at 1.94 to 2.13 Å, and one La atom has moved 1.2 Å away from it. One pair of parabolas doesn't describe so long a move, so the phonons' energy, the Huang–Rhys factor and the barrier can't be trusted. This isn't the light of a transition within Ta's own d or f shells, which wasn't calculated. The hole is taken from its band's edge, though by this method it first traps itself in this crystal, by 0.70 eV, which would lower the zero-phonon line by as much. In our tests in GaN, this method's emission peaks were 0.15 to 0.9 eV too low.", "Where Ta has a partly filled d or f shell, its levels are less sure, since r²SCAN misplaces such a shell. At a charge of +5 the correction for the cell's size is 2.2 eV. It takes the charge as a point, and hasn't been tested here at so high a charge, so what rests on that state is less sure than usual.", "These further numbers aren't settled. With a calculated band mass of 1 free-electron masses, a hydrogen-like model would bind the electron at a charge of 0 by under 0.01 eV.", "These numbers aren't settled, and are only for information. With the Fermi level at the valence-band top, the formation energy came out at 5.15 eV or less at a charge of 0. A bound isn't a run's energy, but that of the next charge with a weakly bound carrier added.", "O₂ is taken as no richer than at 1000 K and 1 bar, and all else is at 0 K. With the Fermi level less than 3.25 eV above the valence-band top its energy is below zero, so it would form until it had pushed the Fermi level back.", "The size correction reaches 2.2 eV, so the energy at a charge of +5 and +4 is less sure. The charge +2 is stable by only 0.01 eV, which is within this method's error, so it may not be stable at all. Each charge's spin was chosen at a k-point that splits degenerate levels, and in PBEsol unless another came close there, so a higher one may be the true one. Only its likeliest places were calculated, so a lower one may have been missed. Only the nearest neighbours are listed, so longer bonds may be left out. In such a compound of Ta, HSE06's gap may be too wide as well as too narrow, and the levels' depths err with it. The edges' error also passes into the formation energies of charged states, and of those with a shallow or localised carrier."]}, "run_times": {"this_property": ["Our DFT code, r²SCAN single point, 7 runs: from 9 s (24 atoms, 32 k-points) to 43 s (49 atoms, 1 k-point, spin-polarised, charged cell) on 4 vCPUs, summing to 2.3 min.", "Our DFT code, HSE06 single point with band energies (24 atoms, 18 k-points, bands at 5 k-points): 2.4 min on 16 vCPUs (AMD EPYC).", "Our DFT code, r²SCAN single point with band energies (24 atoms, 54 k-points, bands at 4 k-points): 18 s on 4 vCPUs (Intel Xeon Platinum 8488C).", "Our DFT code, r²SCAN DFPT Γ-point phonons, permittivity and Born charges with their ground state (24 atoms, 32 k-points, further k-points of its own for the field's response): 7.3 min on 4 vCPUs (Intel Xeon Platinum 8488C).", "Our DFT code, r²SCAN DFPT Γ-point phonons with their ground state (24 atoms, 120 k-points): 90 s on 16 vCPUs (AMD EPYC).", "pydefect, finite-size charge corrections, 20 runs: 2 to 3 s each on 4 vCPUs (AMD EPYC), summing to 43 s.", "Its runs, timed or not, include those on the perfect crystal, and any on an element, but not those behind its hull of competing phases."]}}